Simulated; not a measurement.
{"formula": "Mg3MoO6", "space_group": "R3", "property": "second-order optical susceptibility", "method": {"name": "r²SCAN perturbation theory to third order, for the electrons at low frequency with the ions held", "program": "The DFT code, with our own scripts for the figures over directions", "known_error": "In our tests on 17 crystals with gaps over 1.5 eV in r²SCAN, a main entry was typically 15% from the one measured with infrared light and at worst 3 times it, in NaNO₂, and small entries were far rougher."}, "notes": ["The response has local fields but no excitons, and keeps r²SCAN's own gap, which is about 2.9 eV on its k-mesh, though a mesh can miss the band edges.", "d is half of χ⁽²⁾, in Voigt's notation with x along a and z along c. Symmetry, and Kleinman's at low frequency, gives the entries that aren't listed, and all change sign in the inverted crystal.", "A powder's d is Kurtz and Perry's root mean square over orientations, which ignores phase matching. The largest d is a size, without its sign.", "Miller's ratio is the powder's d over the cube of the mean linear susceptibility.", "The remaining notes are on the crystal's structure and ground state.", "The gap in r²SCAN is typically 20 to 30% too narrow, by our tests."], "structure": {"cell": {"a": 5.125, "c": 13.8}, "sites": [["Mg", "3a", 0, 0, 0], ["Mg", "3a", 0, 0, 0.2163], ["Mg", "3a", 0, 0, 0.505], ["Mo", "3a", 0, 0, 0.7085], ["O", "9b", 0.034, 0.3337, 0.7737], ["O", "9b", 0.0453, 0.6736, 0.2799]], "relaxed_in": "r²SCAN", "starting_structure": "a calculated one from the Alexandria database"}, "values": {"powder_d_pm_per_V": 3.03, "largest_d_with_pump_and_harmonic_polarised_alike_pm_per_V": 6.3, "light_polarised_for_that_d": "along c", "d_pm_per_V": {"d33": 6.3, "d31": -2.15, "d11": 1.26, "d22": -0.52}, "refractive_indices_for_light_polarised": {"across c": 2.07, "along c": 2.046}, "miller_ratio_pm_per_V": 0.088}, "ground_state": {"method": "r²SCAN", "program": "dft", "energy_above_hull_meV_per_atom": 44, "magnetic_order": "none"}, "run_times": {"this_property": ["r²SCAN DFPT Raman tensors and χ⁽²⁾ with their ground state (10 atoms, 5×5×5 k-mesh, further k-points of its own for the field's response): 27 s on 16 vCPUs (AMD EPYC)."]}}